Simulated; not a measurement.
{"formula": "Cs2OsO2F4", "space_group": "I4/mmm", "property": "orbital make-up of the electronic states", "method": {"name": "r²SCAN, with Löwdin's projections of the states", "program": "our DFT code", "known_error": "In our tests on 61 crystals, our DFT code and VASP agreed within 0.05 eV on a centre and 1 point on a share nine times in ten, but another choice of orbitals often changes a share by 10 to 60% of itself, and typically moves a centre by 0.1 eV, or by 0.3 for an early metal's d and 0.7 for a metal's p."}, "notes": ["Our DFT code projects the states on free atoms' orbitals, made orthogonal by Löwdin's method, and our own script averages over energy, so counts and shares are approximate.", "A shell's centre is the mean energy of the middle 80% of its filled states, over all its element's atoms, and its marks are the means around their 10% and 90% points. Its count includes its share of the bonds, so a formally empty shell has one too.", "What a shell has below the lowest energy that is counted, as in the 2s bands of N, O and F, is left out, so its count can be short.", "Energies are from the valence-band top, and states are counted down to −12 eV, or −17 for Cs 5p. A shell may have gaps between its marks, so its centre is a mean and needn't be a level. Weight in a distant band can pull a mark far out, and the centre too.", "The shares of the highest filled and the lowest empty state are means over any states that are degenerate with them. Those within 0.3 eV can differ, since a flatter band nearby can outweigh that state.", "The rest of the states lies in shells that aren't named, such as most elements' outer s, or in no orbital, as between the atoms. Most metals' empty p shells aren't projected on, so their neighbours' counts and shares take in part of that weight.", "The empty d shell of Cs isn't projected on, so the other atoms' shares take in part of that weight.", "These states are calculated without spin–orbit coupling, which would split Cs 5p and Os 5d.", "The remaining notes are on the crystal's structure and ground state.", "The gap in r²SCAN is typically 20 to 30% too narrow, by our tests."], "caution": "The crystal's structure or ground state is in some doubt; see the notes after the results.", "structure": {"cell": {"a": 6.551, "c": 8.749}, "sites": [["Cs", "4d", 0, 0.5, 0.25], ["Os", "2a", 0, 0, 0], ["O", "4e", 0, 0, 0.1986], ["F", "8h", 0.2137, 0.2137, 0]], "relaxed_in": "r²SCAN", "starting_structure": "a calculated one, made by putting other elements into a structure from the Materials Project or the Crystallography Open Database and relaxing it with the learned potential PET-OMat"}, "values": {"filled_shells": {"Cs 5p": {"electrons_per_atom": 6.0, "centre_eV": -7.02, "lower_mark_eV": -7.5, "upper_mark_eV": -5.7}, "Os 5d": {"electrons_per_atom": 5.1, "centre_eV": -4.73, "lower_mark_eV": -7.1, "upper_mark_eV": 0.0}, "O 2p": {"electrons_per_atom": 4.7, "centre_eV": -3.44, "lower_mark_eV": -6.4, "upper_mark_eV": -2.3}, "F 2p": {"electrons_per_atom": 5.6, "centre_eV": -4.26, "lower_mark_eV": -6.5, "upper_mark_eV": -2.8}}, "shares_within_0.3_eV_of_the_valence_band_top_percent": {"Os 5d": 66, "F 2p": 33, "the rest": 2}, "shares_within_0.3_eV_of_the_conduction_band_bottom_percent": {"Os 5d": 49, "O 2p": 45, "F 2p": 3, "the rest": 4}, "shares_of_the_highest_filled_state_percent": {"Os 5d": 66, "F 2p": 33, "the rest": 1}, "shares_of_the_lowest_empty_state_percent": {"Os 5d": 48, "O 2p": 43, "F 2p": 2, "the rest": 6}}, "ground_state": {"method": "r²SCAN", "program": "our DFT code", "energy_above_hull_meV_per_atom": 9, "magnetic_order": "none"}, "notes_on_the_results": {"notes": ["The highest energy at which Cs 5p holds most of the states is −6.81 eV, with no empty range between that and the next filled states.", "The remaining notes are on the crystal's structure and ground state.", "The crystal lies 9 meV per atom above another structure of this formula, one from Alexandria in space group C2/m."]}, "run_times": {"this_property": ["Our DFT code, r²SCAN single point with density of states (9 atoms, 6×6×6 k-mesh, 12×12×12 k-mesh for the density of states): 22 s on 16 vCPUs (Intel Xeon)."]}}